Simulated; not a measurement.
{"formula": "MnAl(HPO4)2(OH)·6H2O", "space_group": "P-1", "property": "refractive index and optical absorption", "method": {"name": "r²SCAN+U+rVV10 by independent particles, moved to HSE06's gap, without excitons, local fields, phonons or spin–orbit coupling", "program": "dft", "known_error": "We have no test on magnets, and in our tests on 54 other crystals with direct gaps over 1.2 eV, it missed the refractive index measured below the gap by 3% on average."}, "notes": ["In a magnet one shift for all transitions is crude, and those within an ion's own shell, which colour many such crystals, are missing. Local fields would lower the index and the absorption most for light polarised perpendicular to its layers. In our tests on four layered semiconductors, that index less the one within the layers was 0.2 to 0.6 too high, so a large birefringence may be half the real one, and a small one many times too small or of the wrong sign.", "The onsets share the error of HSE06's gap. We have no test on such salts of divalent manganese, and in our tests on ten ionic halides without moments, to which it gave 4 to 6 eV, HSE06 was 1.1 to 2.6 eV narrower than the measured band gap.", "The remaining notes are on the crystal's structure and ground state.", "In our tests on oxides of divalent Mn or Ni, the gap in r²SCAN with a U was mostly too narrow, by up to 1.8 eV.", "r²SCAN+U+rVV10 can choose the wrong magnetic order, or give one to a crystal that really has none."], "caution": "The crystal's structure or ground state is in some doubt; see the notes after the results.", "values": {"refractive_index_at_long_wavelengths": 1.54, "electronic_permittivity": 2.36, "refractive_index_at_589_nm": 1.55, "refractive_index_at_589_nm_by_polarisation": {"nearly perpendicular to the ac plane": 1.53, "at 48° from a": 1.55, "at 31° from c": 1.55}, "birefringence_at_long_wavelengths": 0.02, "birefringence_at_589_nm": 0.021, "abbe_number": 85, "onset_of_direct_absorption_at_1_per_μm_eV": 7.31, "onset_above_band_gap_eV": 1.88, "onset_of_direct_absorption_at_10_per_μm_eV": 8.64, "direct_absorption_at_589_nm_per_μm": 0, "efficiency_of_an_ideal_solar_cell_0.5_μm_thick_by_direct_absorption_percent": 0.0}, "measured": ["Measured: refractive index 1.511 (sinkankasite, at 589 nm, least principal value).", "Measured: refractive index 1.529 (sinkankasite, at 589 nm, middle principal value)."], "structure": {"cell": {"a": 6.838, "b": 9.254, "c": 9.859, "alpha": 100.1, "beta": 107.42, "gamma": 97.49}, "sites": [["Mn", "2i", 0.1936, 0.7881, 0.4518], ["Al", "1a", 0, 0, 0], ["Al", "1d", 0.5, 0, 0], ["H", "2i", 0.01, 0.1581, 0.315], ["H", "2i", 0.0294, 0.4812, 0.3133], ["H", "2i", 0.0446, 0.4046, 0.1122], ["H", "2i", 0.1633, 0.532, 0.9091], ["H", "2i", 0.1835, 0.4944, 0.4728], ["H", "2i", 0.1755, 0.8074, 0.1843], ["H", "2i", 0.1956, 0.8116, 0.951], ["H", "2i", 0.218, 0.0886, 0.5721], ["H", "2i", 0.2193, 0.8199, 0.7285], ["H", "2i", 0.2772, 0.3484, 0.6303], ["H", "2i", 0.3475, 0.0916, 0.4628], ["H", "2i", 0.3768, 0.3927, 0.0337], ["H", "2i", 0.4157, 0.8287, 0.2402], ["H", "2i", 0.4172, 0.351, 0.5283], ["H", "2i", 0.4658, 0.4639, 0.2899], ["P", "2i", 0.2292, 0.2102, 0.8443], ["P", "2i", 0.3844, 0.2161, 0.2433], ["O", "2i", 0.0687, 0.158, 0.9131], ["O", "2i", 0.0916, 0.6099, 0.8758], ["O", "2i", 0.0933, 0.8067, 0.644], ["O", "2i", 0.1132, 0.5516, 0.4048], ["O", "2i", 0.1306, 0.2183, 0.686], ["O", "2i", 0.1655, 0.1214, 0.191], ["O", "2i", 0.2282, 0.9203, 0.9826], ["O", "2i", 0.276, 0.0268, 0.5087], ["O", "2i", 0.2911, 0.7839, 0.2583], ["O", "2i", 0.3276, 0.382, 0.9274], ["O", "2i", 0.361, 0.4154, 0.5923], ["O", "2i", 0.3576, 0.3785, 0.2147], ["O", "2i", 0.402, 0.1205, 0.8613], ["O", "2i", 0.4817, 0.8413, 0.8448], ["O", "2i", 0.4922, 0.233, 0.4069]], "relaxed_in": "r²SCAN+U+rVV10 (U = 1.7 eV on Mn)", "starting_structure": "a calculated one from the Open Quantum Materials Database"}, "ground_state": {"method": "r²SCAN+U+rVV10", "program": "dft", "energy_above_hull_meV_per_atom": 5, "magnetic_order": "ferromagnetic", "kind_of_order_is_decided_in_this_method": false}, "notes_on_the_results": {"notes": ["Every transition is moved up by 1.25 eV, which makes the least direct gap 5.43 eV, as in HSE06. That is also its band gap.", "The transition across r²SCAN+U+rVV10's least direct gap, at Γ, is forbidden or nearly so: its Kane energy 2|p|²/m is under 0.01 eV. The first transition at that point whose mean Kane energy is 1 eV or more lies 2.39 eV higher.", "Direct absorption that is under 1 per μm, but can still matter in a thick piece, begins at the least direct gap of 5.43 eV.", "Some polarisation reaches 1 per μm at 7.25 eV, and at 7.38 eV all of them do, a spread of 0.13 eV. The first polarisation lies at 27° from c and the last at 46° from b, 62° apart.", "The remaining notes are on the crystal's structure and ground state.", "The magnetic order is undecided, since the lowest states are too close to rank with confidence.", "The gap depends on the order: in r²SCAN+U+rVV10 and on the same k-points, another state, with opposed spins and no net moment, has a gap that is 0.10 eV wider."]}, "run_times": {"this_property": ["HSE06 single point with band energies (68 atoms, 12 k-points, bands at 6 k-points, spin-polarised): 2.0 min on 16 vCPUs (AMD EPYC).", "r²SCAN+U+rVV10 single point with independent-particle optics, 2 runs (68 atoms, 72 k-points, spin-polarised): 2.5 min (1 k-point for the optics, 108 empty bands) and 35 min (160 empty bands) on 16 vCPUs (AMD EPYC).", "Together these used 11 vCPU-hours."]}}